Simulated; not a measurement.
{"formula": "ScTiSb", "space_group": "P4/nmm", "property": "Bader charges", "method": {"name": "r²SCAN, with Bader's analysis of the density", "program": "our DFT code", "known_error": "In our tests on over 100 crystals, our DFT code's and VASP's mean charges of an element differed by 0.01 e in the median, and by about 0.3 e at most, in perchlorates, where our DFT code's match a calculation with all the electrons."}, "notes": ["A Bader charge is not an oxidation state: in a salt it's usually smaller, and in an alloy it also counts how the atoms share the space.", "Our own script averages the atoms' charges, and gives any maximum of the density on a bond between two like atoms of a non-metal or metalloid to those atoms.", "Electrons between the atoms, as in an electride, count as an atom's unless the density has a maximum there.", "The values leave out spin–orbit coupling.", "The remaining notes are on the crystal's structure and ground state.", "r²SCAN can give a metal moments that are too large, or that the real one lacks, and can choose the wrong order."], "caution": "The crystal's structure or ground state is in some doubt; see the notes after the results.", "values": {"mean_charges_e": {"Sc": 1.42, "Ti": 0.65, "Sb": -2.07}, "mean_basin_volumes_Å3": {"Sc": 12.8, "Ti": 15.0, "Sb": 35.1}}, "structure": {"origin_choice": 2, "cell": {"a": 4.059, "c": 7.641}, "sites": [["Sc", "2c", 0.25, 0.25, 0.348], ["Ti", "2a", 0.75, 0.25, 0], ["Sb", "2c", 0.25, 0.25, 0.7343]], "relaxed_in": "r²SCAN", "starting_structure": "a calculated one from the Alexandria database"}, "ground_state": {"method": "r²SCAN", "program": "our DFT code", "energy_above_hull_meV_per_atom": 0, "magnetic_order": "antiferromagnetic"}, "notes_on_the_results": {"notes": ["The remaining notes are on the crystal's structure and ground state.", "In its magnetic order, a distortion strains the crystal by up to 0.8% and shifts atoms by up to 0.02 Å, which is averaged out in the structure that is given."]}, "run_times": {"this_property": ["Our DFT code, r²SCAN single point with Bader charges (12 atoms, 400 k-points, spin-polarised): 64 s on 16 vCPUs (AMD EPYC)."]}}